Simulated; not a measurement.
{"formula": "Sc3Rh2", "space_group": "P4/mmm", "property": "optical response and colour of a metal", "method": {"name": "r²SCAN", "program": "dft", "known_error": "In our tests on 21 metals, its reflectance near 633 nm missed the measured one by 4 percentage points in the median, but by 19 to 28 in copper, TiN and AuAl₂, and in an earlier test by 38 in VN."}, "notes": ["The spectrum is that of independent particles, without local fields or spin–orbit coupling. The free electrons' damping isn't calculated, but taken as 0.1 eV. The transitions between bands are smeared by 0.1 eV, and their lifetimes, which would smooth peaks and dips, are left out.", "A reflectance is a flat surface's at normal incidence, and the colour is that of its mirror reflection in daylight. They and ε are means over polarisations. The film is free-standing and has that mean ε, and the sunlight is AM1.5G. The sphere is far smaller than the wavelength, and a value for a range is a mean over photon energy. The dip is the lowest clear local minimum from 390 to 750 nm, and its place is only rough.", "These are the figures of the magnetic order that is given, and can change much with that order. The plasma energy and colour can be far off if the moments are false.", "The lowest plasmon is taken as the first energy at which ε₁ rises through zero with an ε₂ under 2, or under 5 if that zero is sharp. The strongest peak of energy loss can lie far higher. Over 8 eV ε₁ often grazes zero, so the plasmon can be many eV wide, and another zero could have counted. Its energy hasn't been tested against measurement.", "The remaining notes are on the crystal's structure and ground state.", "r²SCAN can give a metal moments that are too large, or that the real one lacks, and can choose the wrong order."], "caution": "The crystal's structure or ground state is in some doubt; see the notes after the results.", "structure": {"cell": {"a": 3.222, "c": 17.566}, "sites": [["Sc", "1a", 0, 0, 0], ["Sc", "1d", 0.5, 0.5, 0.5], ["Sc", "2g", 0, 0, 0.1829], ["Sc", "2g", 0, 0, 0.3644], ["Rh", "2h", 0.5, 0.5, 0.0915], ["Rh", "2h", 0.5, 0.5, 0.2755]], "relaxed_in": "r²SCAN", "starting_structure": "a calculated one from the Alexandria database"}, "values": {"unscreened_plasma_energy_of_free_electrons_eV": 3.36, "least_unscreened_plasma_energy_over_polarisations_eV": 2.53, "polarisation_of_plasmon_and_onset": "across c", "lowest_plasmon_eV": 11.57, "interband_onset_eV": null, "reflectance_percent": {"450 nm": 34, "550 nm": 45, "633 nm": 53, "650 nm": 54}, "permittivity_at_633_nm": {"ε1": -3.7, "ε2": 12}, "dip_in_reflectance": {"wavelength_nm": 400, "reflectance_percent": 31}, "interband_ε2": {"0.5 eV": 80, "0.75 eV": 49, "1 eV": 42, "1.25 eV": 24, "1.5 eV": 16, "2 eV": 12, "3 eV": 7.5, "5 eV": 10}, "plasmonic_quality_−ε1/ε2_at_633_nm": 0.3, "colour_CIELAB": {"L*": 73, "a*": 4, "b*": 14, "C*": 15}, "sunlight_absorbed_by_an_opaque_piece_percent": 43, "daylight_through_a_10_nm_film_percent": 41, "width_of_hyperbolic_range_eV": 0.0, "absorption_of_a_small_sphere_in_water_um2_per_um3": {"400 to 700 nm": 22, "700 to 1350 nm": 6.5}, "mean_interband_ε2_from_800_to_2500_nm": 39}, "ground_state": {"method": "r²SCAN", "program": "dft", "energy_above_hull_meV_per_atom": 32, "magnetic_order": "ferromagnetic", "kind_of_order_is_decided_in_this_method": false}, "notes_on_the_results": {"notes": ["The free electrons' plasma energy is 3.36 eV (3.7 across c and 2.5 along c). The plasmon is given for light polarised across c, where the crystal conducts best. That polarisation's ε₁ first rises through zero at 2.34 eV, but with an ε₂ of 8.0 that is too damped to count as a plasmon. The lowest zero that is sharp, or has little loss, is the plasmon at 11.57 eV.", "Up to 8 eV, the mean ε₂ of the transitions between bands has a local peak of 20 at 4.4 eV. For light polarised across c, the ε₂ of the transitions between bands is already over 1 at 0.3 eV, the lowest energy that is looked at, so no onset is given. A clear window, in which it stays under 1 just above the plasmon, is looked for only where the plasmon lies under 5 eV.", "At 633 nm, depending on the polarisation, it reflects 51% across c and 56% along c, a contrast of 5 points.", "Between 0.5 and 5 eV, a small sphere of it in water absorbs with its most prominent peak at 2.35 eV, where its cross-section for each volume is 26 μm² per μm³ and ε is −2.3 + 9.2i for the polarisation that absorbs most. By 5 eV that cross-section has risen further, to 50. The sphere's plasmon needs ε₁ near −3.5 and a small ε₂.", "From 2.34 eV to 2.63 eV, ε₁ is negative for one polarisation and positive for another, and that is the widest of several such stretches. But to count as hyperbolic it has to be larger in size than ε₂ in both, and no such range is 0.05 eV wide. Within that stretch it comes nearest at 2.45 eV, where ε is 1.4 + 7.8i across c and −1.5 + 8.6i along c.", "The remaining notes are on the crystal's structure and ground state.", "The magnetic order is undecided, since the lowest states are too close to rank with confidence."]}, "run_times": {"this_property": ["r²SCAN single point with independent-particle optics (10 atoms, 484 k-points, 242-point k-mesh for the optics, 175 bands, k·p interpolation between the k-points, spin-polarised): 68 s on 16 vCPUs (AMD EPYC)."]}}